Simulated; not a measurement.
{"formula": "RbSrAsCl6", "space_group": "P312", "property": "effective masses", "method": {"name": "r²SCAN+rVV10 without spin–orbit coupling or phonons, as the bare bands' conductivity masses, averaged over each edge's carriers at 300 K", "program": "The DFT code and BoltzTraP2 26.3.1", "known_error": "We have no test on bands as narrow as its holes', whose masses depend strongly on the functional, and whose real carriers often hop as small polarons, while in our tests the electrons' masses of 12 semiconductors were 8% off HSE06's."}, "notes": ["A carrier's mass is the harmonic mean over directions.", "The distance to the next band is the least at one k-point, among the states within 0.1 eV of the edge.", "A density-of-states mass gives the effective density of states at 300 K, and can lie under the conductivity mass where a band isn't parabolic.", "Coordinates of k are in the reciprocal axes of the conventional cell.", "The remaining notes are on the crystal's structure and ground state.", "The gap of a halide in r²SCAN+rVV10 is typically 25 to 35% too narrow, by our tests."], "values": {"electron_mass_mₑ": 1.7, "electron_masses_by_direction_mₑ": {"in the ab plane": 2.1, "along c": 1.2}, "electron_density_of_states_mass_mₑ": 2.5, "effective_density_of_conduction_states_at_300_K_per_cm3": 9.9e+19, "conduction_bottom_at": "near k = (0.33, 0.33, 0.25)", "distance_to_the_next_conduction_band_eV": 0.18, "hole_mass_mₑ": 12, "hole_masses_by_direction_mₑ": {"in the ab plane": 23, "along c": 6.1}, "hole_density_of_states_mass_mₑ": 9.1, "effective_density_of_valence_states_at_300_K_per_cm3": 6.9e+20, "valence_top_at": "A", "distance_to_the_next_valence_band_eV": 0.82}, "structure": {"cell": {"a": 7.091, "c": 6.723}, "sites": [["Rb", "1a", 0, 0, 0], ["Sr", "1d", "1/3", "2/3", 0.5], ["As", "1f", "2/3", "1/3", 0.5], ["Cl", "6l", 0.3885, 0.0391, 0.7191]], "relaxed_in": "r²SCAN+rVV10", "starting_structure": "a calculated one from the Alexandria database"}, "ground_state": {"method": "r²SCAN+rVV10", "program": "dft", "energy_above_hull_meV_per_atom": 102, "magnetic_order": "none"}, "run_times": {"this_property": ["r²SCAN+rVV10 single point with band energies (9 atoms, 4×4×4 k-mesh, bands at 34 k-points): 26 s on 4 vCPUs (Intel Xeon).", "r²SCAN+rVV10 single point with band energies, 4 runs (9 atoms, 4×4×4 k-mesh): from 11 s (bands at 182 k-points) to 33 s (bands at 320 k-points) on 16 vCPUs (Intel Xeon), summing to 90 s.", "BoltzTraP2, band interpolation and Boltzmann transport (9 atoms, 4 bands, 254 irreducible k-points): 2 s on 4 vCPUs (AMD EPYC).", "Together these used 26 vCPU-minutes."]}}